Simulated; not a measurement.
{"formula": "YAg3", "space_group": "I4/mmm", "property": "Bader charges", "method": {"name": "r²SCAN, with Bader's analysis of the density", "program": "our DFT code", "known_error": "In our tests on over 100 crystals, our DFT code's and VASP's mean charges of an element differed by 0.01 e in the median, and by about 0.3 e at most, in perchlorates, where our DFT code's match a calculation with all the electrons."}, "notes": ["Sites are numbered by element in the order of the structure's list, and are given only where an element's atoms differ by 0.05 e or more.", "A Bader charge is not an oxidation state: in a salt it's usually smaller, and in an alloy it also counts how the atoms share the space.", "Our own script averages the atoms' charges, and gives any maximum of the density on a bond between two like atoms of a non-metal or metalloid to those atoms.", "Electrons between the atoms, as in an electride, count as an atom's unless the density has a maximum there."], "values": {"mean_charges_e": {"Y": 1.72, "Ag": -0.57}, "charges_of_unlike_sites_e": {"Ag1": -0.5, "Ag2": -0.61}, "mean_basin_volumes_Å3": {"Y": 15.2, "Ag": 21.8}}, "structure": {"cell": {"a": 4.432, "c": 8.199}, "sites": [["Y", "2a", 0, 0, 0], ["Ag", "2b", 0, 0, 0.5], ["Ag", "4d", 0, 0.5, 0.25]], "relaxed_in": "r²SCAN", "starting_structure": "a calculated one from the Materials Project"}, "ground_state": {"method": "r²SCAN", "program": "our DFT code", "energy_above_hull_meV_per_atom": 52, "magnetic_order": "none"}, "notes_on_the_results": {"notes": ["The remaining notes are on the crystal's structure and ground state.", "Another structure of this formula, one built by analogy with a form of YAu₃, in space group Pmmn, lies 40 meV per atom below the crystal."]}, "run_times": {"this_property": ["Our DFT code, r²SCAN single point with Bader charges (4 atoms, 15×15×15 k-mesh): 30 s on 4 vCPUs (Intel Xeon)."]}}